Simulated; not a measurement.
{"material": "amorphous Sc₀.₈Ti₀.₂O₁.₆ on Si", "family": "amorphous insulators on silicon, germanium and other cubic channels", "design": {"channel": "Si", "host": "Sc", "guest": "Ti", "share": 0.2, "nitrogen": 0}, "what": "one cell of amorphous Sc₀.₈Ti₀.₂O₁.₆", "formula": "Sc32Ti8O64", "method": "Quenched from the melt with the learned potential PET-MAD, which also gave the vibrations, and relaxed with its cell in r²SCAN (our DFT code). The gap with vibrations is from one snapshot, so its difference from the gap at rest is noisy. A gap is at Γ. It passes over one filled level for every 20 anions, and up to as many empty ones that are spread over fewer than ten atoms. The optical permittivity is from r²SCAN in VASP.", "check_against_measurements": {"summary": "This method failed its check, against internal photoemission from one group on 12 channels and photoemission from seven groups on silicon. Between channels, a change in the insulator's conduction edge over the channel's valence edge was 0.68 eV off (root mean square), where 0.5 was allowed and predicting no change gives 0.70. A change of insulator was 0.69 eV off for electrons, against 0.64, and 0.87 for holes, against 0.92. Without silica, both were about twice as far off as predicting no change. Against internal photoemission, the conduction edges of insulators other than silica lay 0.5 eV too low on silicon, on average, and 0.5 eV too high on germanium. Barriers for holes were 0.7 eV too high on average, and Al₂O₃'s and HfO₂'s on silicon 0.9 to 2.3 eV too high. Nine of the alloy channels weren't compared, SiGe among them. The channel's gap, which the barrier for electrons subtracts, is unchecked, as are the density, the permittivity and the bonds.", "properties": {}}, "caveats": ["By our own rule, a cell is partly crystallised if its cations' strongest Bragg peak is over half a perfect crystal's. Glassy ones have 0.15 to 0.4 of it, and some lie between.", "The hybrid's gaps of these glasses can miss those of real films by about 2 eV either way. Silica's is 9.9 eV against a measured 8.9 (Afanas'ev and Stesmans, 2000)."], "quench_ps": 13.8, "partly_crystallised": false, "density_g_cm3": 3.663, "optical_permittivity_zz": 4.325, "gap_ev": {"r2scan": 4.123, "hse06": 5.374, "dielectric_dependent_pbe0": 5.957, "dielectric_dependent_pbe0_with_vibrations": 5.556}, "cations": {"Sc": {"anions_around": 5.844, "median_bond_angstrom": 2.111}, "Ti": {"anions_around": 5.0, "median_bond_angstrom": 1.885}}, "largest_force_left_ev_angstrom": 0.033, "structure_from_learned_potential": {"lattice_angstrom": [[10.858, 0.0, 0.0], [0.0, 10.858, 0.0], [0.0, 0.0, 10.858]], "sites_fractional": [["O", 0.112, 0.5915, 0.0807], ["O", 0.3971, 0.8256, 0.6777], ["Sc", 0.683, 0.4735, 0.1881], ["O", 0.6449, 0.5176, 0.0144], ["Sc", 0.5683, 0.1552, 0.6511], ["Ti", 0.4091, 0.1471, 0.9043], ["O", 0.1096, 0.8075, 0.8996], ["O", 0.3738, 0.1862, 0.7441], ["Ti", 0.7663, 0.7498, 0.3471], ["O", 0.6395, 0.0893, 0.1789], ["O", 0.2896, 0.1878, 0.0275], ["Ti", 0.3083, 0.9536, 0.583], ["Sc", 0.0017, 0.9901, 0.31], ["O", 0.046, 0.3206, 0.0651], ["O", 0.3187, 0.4722, 0.0098], ["Sc", 0.1295, 0.4456, 0.9658], ["Sc", 0.2078, 0.4981, 0.3742], ["O", 0.9106, 0.1132, 0.1896], ["Sc", 0.3452, 0.6602, 0.5755], ["O", 0.5746, 0.1005, 0.8526], ["Sc", 0.8235, 0.6986, 0.7513], ["Ti", 0.2449, 0.2774, 0.6607], ["Sc", 0.0818, 0.5431, 0.6931], ["Sc", 0.9366, 0.1824, 0.012], ["O", 0.874, 0.8839, 0.79], ["Sc", 0.0479, 0.7538, 0.4818], ["O", 0.6803, 0.1259, 0.4342], ["O", 0.4813, 0.6917, 0.1557], ["Ti", 0.8805, 0.2758, 0.701], ["O", 0.9487, 0.8812, 0.0701], ["O", 0.9774, 0.9267, 0.5044], ["Ti", 0.6249, 0.4496, 0.6552], ["O", 0.3663, 0.9798, 0.9412], ["Sc", 0.2118, 0.0232, 0.0581], ["O", 0.963, 0.6709, 0.6361], ["O", 0.4089, 0.1923, 0.3225], ["Sc", 0.7953, 0.9924, 0.5171], ["Sc", 0.6591, 0.1821, 0.0141], ["O", 0.4326, 0.9261, 0.2551], ["O", 0.8864, 0.1228, 0.6328], ["O", 0.0665, 0.0641, 0.9463], ["Sc", 0.3785, 0.3324, 0.1294], ["Sc", 0.7004, 0.9505, 0.8394], ["O", 0.9455, 0.4089, 0.6158], ["Sc", 0.2932, 0.6461, 0.0941], ["O", 0.0297, 0.4645, 0.3569], ["O", 0.2403, 0.8383, 0.4824], ["Sc", 0.7764, 0.9395, 0.1302], ["O", 0.8715, 0.2912, 0.8696], ["O", 0.513, 0.3191, 0.5777], ["O", 0.5096, 0.4211, 0.2445], ["O", 0.7832, 0.7566, 0.1769], ["Sc", 0.2518, 0.8487, 0.2882], ["Sc", 0.9454, 0.6905, 0.0908], ["O", 0.6712, 0.9956, 0.6604], ["O", 0.7096, 0.2882, 0.6861], ["O", 0.6473, 0.7749, 0.7735], ["O", 0.1699, 0.6039, 0.5254], ["O", 0.8679, 0.5211, 0.1247], ["Sc", 0.0629, 0.0727, 0.5886], ["O", 0.6983, 0.5102, 0.5298], ["O", 0.4126, 0.7049, 0.9283], ["O", 0.4734, 0.0098, 0.5339], ["Sc", 0.8201, 0.475, 0.9349], ["Sc", 0.2814, 0.8215, 0.8292], ["O", 0.9999, 0.512, 0.8569], ["O", 0.7282, 0.525, 0.777], ["O", 0.1826, 0.034, 0.2428], ["O", 0.2879, 0.6527, 0.2808], ["O", 0.7973, 0.0546, 0.968], ["Sc", 0.8729, 0.4858, 0.4635], ["O", 0.3972, 0.5283, 0.4397], ["Sc", 0.4574, 0.8641, 0.0858], ["Sc", 0.7683, 0.1893, 0.2807], ["O", 0.4996, 0.2681, 0.9958], ["Sc", 0.6237, 0.6869, 0.9508], ["O", 0.2653, 0.8348, 0.0992], ["Sc", 0.3696, 0.5405, 0.833], ["O", 0.234, 0.4112, 0.7697], ["O", 0.2435, 0.3545, 0.2567], ["O", 0.8277, 0.6768, 0.9373], ["Sc", 0.9586, 0.3913, 0.2111], ["O", 0.0706, 0.8138, 0.3022], ["O", 0.0946, 0.2264, 0.6968], ["Sc", 0.5215, 0.0551, 0.3467], ["O", 0.1935, 0.9543, 0.7062], ["O", 0.0373, 0.1465, 0.4113], ["O", 0.8089, 0.9369, 0.3216], ["O", 0.6303, 0.8708, 0.0082], ["Ti", 0.9902, 0.9142, 0.9095], ["O", 0.651, 0.6187, 0.318], ["O", 0.4789, 0.5484, 0.689], ["Sc", 0.5702, 0.8427, 0.6049], ["O", 0.8954, 0.6638, 0.3965], ["O", 0.4785, 0.7451, 0.4537], ["Sc", 0.2117, 0.1931, 0.3603], ["O", 0.7705, 0.2976, 0.1022], ["O", 0.2453, 0.6489, 0.7509], ["O", 0.2454, 0.107, 0.5299], ["Ti", 0.478, 0.6376, 0.3259], ["O", 0.8033, 0.3699, 0.3266], ["O", 0.7204, 0.8162, 0.5039], ["Sc", 0.4435, 0.3514, 0.4159], ["O", 0.2553, 0.3407, 0.4997]]}, "structure_after_r2scan": {"lattice_angstrom": [[10.992, -0.124, 0.186], [-0.124, 10.894, -0.095], [0.186, -0.095, 10.779]], "sites_fractional": [["O", 0.1132, 0.5653, 0.0956], ["O", 0.3879, 0.8299, 0.6781], ["Sc", 0.6948, 0.4583, 0.2017], ["O", 0.6475, 0.5073, 0.0315], ["Sc", 0.5811, 0.1602, 0.6089], ["Ti", 0.4165, 0.1467, 0.8961], ["O", 0.086, 0.787, 0.8947], ["O", 0.3856, 0.1925, 0.7382], ["Ti", 0.7627, 0.7469, 0.3519], ["O", 0.6466, 0.0892, 0.1901], ["O", 0.2949, 0.1952, 0.0251], ["Ti", 0.3058, 0.958, 0.587], ["Sc", 0.0039, 0.9913, 0.3168], ["O", 0.0492, 0.317, 0.0731], ["O", 0.3227, 0.4756, 0.0074], ["Sc", 0.1404, 0.426, 0.9575], ["Sc", 0.2176, 0.5029, 0.3789], ["O", 0.9064, 0.1005, 0.1931], ["Sc", 0.3488, 0.6615, 0.5768], ["O", 0.5689, 0.081, 0.8745], ["Sc", 0.7954, 0.6927, 0.7372], ["Ti", 0.2472, 0.2747, 0.6653], ["Sc", 0.0799, 0.5476, 0.6954], ["Sc", 0.9309, 0.1847, 0.0189], ["O", 0.8681, 0.8788, 0.7866], ["Sc", 0.0469, 0.7549, 0.4784], ["O", 0.6846, 0.1232, 0.4404], ["O", 0.4808, 0.6935, 0.1437], ["Ti", 0.8741, 0.2757, 0.7023], ["O", 0.9279, 0.8564, 0.0568], ["O", 0.9767, 0.9224, 0.514], ["Ti", 0.6235, 0.453, 0.6447], ["O", 0.3499, 0.9813, 0.9329], ["Sc", 0.2098, 0.0337, 0.0586], ["O", 0.9507, 0.6519, 0.6252], ["O", 0.4041, 0.1756, 0.3453], ["Sc", 0.7994, 0.9865, 0.523], ["Sc", 0.6543, 0.1746, 0.0227], ["O", 0.4291, 0.9301, 0.2337], ["O", 0.8873, 0.1202, 0.6407], ["O", 0.06, 0.0568, 0.9577], ["Sc", 0.3893, 0.3397, 0.1143], ["Sc", 0.6969, 0.9459, 0.8395], ["O", 0.9545, 0.4045, 0.6226], ["Sc", 0.2879, 0.6477, 0.0957], ["O", 0.0433, 0.4732, 0.3654], ["O", 0.2391, 0.8523, 0.4794], ["Sc", 0.7752, 0.9429, 0.1365], ["O", 0.8719, 0.2948, 0.8716], ["O", 0.5273, 0.3271, 0.5536], ["O", 0.5304, 0.3787, 0.2367], ["O", 0.7399, 0.7657, 0.1799], ["Sc", 0.252, 0.8589, 0.2845], ["Sc", 0.9773, 0.669, 0.0202], ["O", 0.6674, 0.0025, 0.6606], ["O", 0.7094, 0.2895, 0.6767], ["O", 0.6389, 0.7816, 0.7607], ["O", 0.1752, 0.6139, 0.5283], ["O", 0.8678, 0.5352, 0.1126], ["Sc", 0.063, 0.0697, 0.601], ["O", 0.7122, 0.527, 0.533], ["O", 0.3812, 0.7142, 0.9305], ["O", 0.472, 0.0092, 0.5302], ["Sc", 0.8039, 0.4718, 0.9318], ["Sc", 0.2632, 0.8205, 0.8286], ["O", 0.0114, 0.5257, 0.8761], ["O", 0.7201, 0.5133, 0.7738], ["O", 0.1831, 0.0409, 0.2452], ["O", 0.2899, 0.6616, 0.2824], ["O", 0.7972, 0.0548, 0.9699], ["Sc", 0.8874, 0.4937, 0.4746], ["O", 0.4047, 0.535, 0.4286], ["Sc", 0.445, 0.8649, 0.0577], ["Sc", 0.7779, 0.1986, 0.284], ["O", 0.5079, 0.2708, 0.984], ["Sc", 0.6554, 0.6913, 0.0371], ["O", 0.2501, 0.8354, 0.0966], ["Sc", 0.3711, 0.5507, 0.8317], ["O", 0.2351, 0.4119, 0.778], ["O", 0.2726, 0.3569, 0.2676], ["O", 0.8157, 0.668, 0.9234], ["Sc", 0.9823, 0.4369, 0.2007], ["O", 0.074, 0.8213, 0.3066], ["O", 0.0997, 0.2223, 0.7112], ["Sc", 0.5204, 0.0472, 0.3398], ["O", 0.1826, 0.9508, 0.7103], ["O", 0.0408, 0.1418, 0.4234], ["O", 0.8167, 0.9246, 0.329], ["O", 0.6258, 0.8755, 0.0088], ["Ti", 0.9792, 0.9114, 0.9069], ["O", 0.6403, 0.6109, 0.3159], ["O", 0.4772, 0.5507, 0.6797], ["Sc", 0.5645, 0.8508, 0.6079], ["O", 0.8939, 0.6651, 0.3841], ["O", 0.4776, 0.7597, 0.45], ["Sc", 0.2144, 0.1936, 0.3697], ["O", 0.7738, 0.2901, 0.1059], ["O", 0.2441, 0.6464, 0.7476], ["O", 0.2439, 0.1124, 0.5423], ["Ti", 0.4765, 0.6538, 0.3219], ["O", 0.8231, 0.3806, 0.3247], ["O", 0.7193, 0.8101, 0.5104], ["Sc", 0.4392, 0.3508, 0.4007], ["O", 0.2552, 0.347, 0.509]]}, "run_times": ["r²SCAN and HSE06 on the channel's crystal in our DFT code (8 atoms): 26 s on 16 vCPUs (Intel Xeon).", "melt, quench and vibrations of the glass with PET-MAD, 6 runs (104 atoms): 1,713 to 5,032 s each on 4 vCPUs (AMD EPYC).", "r²SCAN relaxation of the glass in our DFT code, 6 runs (104 atoms): 136 to 363 s each on 16 vCPUs (AMD EPYC).", "levels of the glass in our DFT code, once with HSE06 and twice with dielectric-dependent PBE0, 6 runs (104 atoms): 237 to 515 s each on 16 vCPUs (AMD EPYC, Intel Xeon).", "melt and quench of the insulator on the channel with PET-MAD, 10 runs (221 atoms): 498 to 1,504 s each on 16 vCPUs (AMD EPYC, Intel Xeon).", "r²SCAN relaxation of the stack in our DFT code, 10 runs (221 atoms): 108 to 782 s each on 16 vCPUs (AMD EPYC, Intel Xeon)."]}